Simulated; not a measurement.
{"formula": "CrTi3Se6", "space_group": "R-3", "property": "altermagnetism and spin splitting", "method": {"name": "r²SCAN", "program": "dft", "known_error": "Its classing of a given order agreed with a second analysis for all 137 antiferromagnets in our tests, so it is as sure as the calculated order and structure."}, "notes": ["The remaining notes are on the crystal's structure and ground state.", "Without a U, r²SCAN can turn an insulating sulfide or selenide with moments into a metal, as r²SCAN did GaV₄S₈ in our tests, though most such metals had no gap in HSE06 either.", "r²SCAN can give a metal moments that are too large, or that the real one lacks, and can choose the wrong order."], "values": {"is_altermagnet": false, "largest_spin_moment_within_a_sphere_μB": 3.32}, "structure": {"cell": {"a": 6.21, "c": 18.468}, "sites": [["Cr", "3a", 0, 0, 0], ["Ti", "3b", 0, 0, 0.5], ["Ti", "6c", 0, 0, 0.1697], ["Se", "18f", 0.0024, 0.3344, 0.0836]], "relaxed_in": "r²SCAN", "starting_structure": "a calculated one from the Open Quantum Materials Database"}, "ground_state": {"method": "r²SCAN", "program": "dft", "energy_above_hull_meV_per_atom": 0, "magnetic_order": "antiferromagnetic"}, "notes_on_the_results": {"notes": ["In the calculated order, spins are parallel out to 6.21 Å, and opposed in all of the Cr–Cr pairs at 7.12 Å and in all at 9.45 Å. The real crystal's pattern can be another.", "It isn't an altermagnet, since a translation takes one spin's atoms to the other's, which makes the two spins' bands the same at every k-point. None of the orders that were searched is one."]}}